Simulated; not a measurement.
{"formula": "GaPoBr", "space_group": "Pnnm", "property": "Bader charges", "method": {"name": "r²SCAN+rVV10, with Bader's analysis of the density", "program": "our DFT code", "known_error": "In our tests on over 100 crystals, our DFT code's and VASP's mean charges of an element differed by 0.01 e in the median, and by about 0.3 e at most, in perchlorates, where our DFT code's match a calculation with all the electrons."}, "notes": ["A Bader charge is not an oxidation state: in a salt it's usually smaller, and in an alloy it also counts how the atoms share the space.", "Our own script averages the atoms' charges, and gives any maximum of the density on a bond between two like atoms of a non-metal or metalloid to those atoms.", "The values leave out spin–orbit coupling.", "The remaining notes are on the crystal's structure and ground state.", "Nearly all the compounds of Po from which the hull is built are copies of like elements' compounds, so a missing competing phase is likelier than usual.", "Without spin–orbit coupling, the gap in r²SCAN+rVV10 of a compound of Pb, Bi or Po can be far wider than the real one, as it is in PbTe and Bi₂Te₃.", "With spin–orbit coupling a gap in r²SCAN+rVV10 is usually too narrow, so it needn't be nearer the real one than the gap without."], "values": {"mean_charges_e": {"Ga": 0.7, "Po": -0.13, "Br": -0.57}, "mean_basin_volumes_Å3": {"Ga": 18.5, "Po": 40.1, "Br": 37.3}}, "structure": {"cell": {"a": 6.07, "b": 15.006, "c": 4.212}, "sites": [["Ga", "4g", 0.0115, 0.1914, 0], ["Po", "4g", 0.2388, 0.3475, 0], ["Br", "4g", 0.2664, 0.0721, 0]], "relaxed_in": "r²SCAN+rVV10", "starting_structure": "a guess, made by putting other elements into another crystal's structure, with its cell estimated from like compounds, by learned potentials and a fit to DFT's volumes"}, "ground_state": {"method": "r²SCAN+rVV10", "program": "our DFT code", "energy_above_hull_meV_per_atom": 0, "magnetic_order": "none"}, "run_times": {"this_property": ["Our DFT code, r²SCAN+rVV10 single point with Bader charges (12 atoms, 100 k-points): 46 s on 4 vCPUs (Intel Xeon)."]}}